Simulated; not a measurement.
{"formula": "BiRh2Te3", "space_group": "P-3m1", "property": "electric field gradients and quadrupole couplings", "method": {"name": "r²SCAN+rVV10", "program": "dft", "known_error": "In our tests on 74 crystals, 83 quadrupole couplings of various elements lay typically 10% from the measured ones, and within 25% four times in five, though small ones can be far off."}, "notes": ["Spin–orbit coupling is left out, which can move the gradients at and beside Bi and Te. In our tests it moved some heavy elements' by next to nothing, and Bi's in Bi₂Se₃ by over half."], "caution": "Some of these results are doubtful; see the notes after them.", "values": {"sites": null}, "structure": {"cell": {"a": 7.815, "c": 5.549}, "sites": [["Bi", "2d", "1/3", "2/3", 0.2795], ["Rh", "1a", 0, 0, 0], ["Rh", "3e", 0.5, 0, 0], ["Te", "6i", 0.1683, 0.8317, 0.7522]], "relaxed_in": "r²SCAN+rVV10", "starting_structure": "a calculated one from the Alexandria database"}, "ground_state": {"method": "r²SCAN+rVV10", "program": "dft", "energy_above_hull_meV_per_atom": 61, "magnetic_order": "none"}, "notes_on_the_results": {"notes": ["The gradients are for atoms at rest. Vzz is the tensor's principal value of largest size, in 10²¹ V/m², and η its asymmetry. C_Q is the size of eQVzz/h, for ²⁰⁹Bi, which has spin 9/2 and Q = −422 mb (arXiv:2503.19488). A site's number counts its element's sites in the structure's order. None is given as a value, since a gradient at Bi didn't settle.", "The gradient at Bi didn't settle, since its Vzz of about −0.44 changes by 0.71 on a coarser mesh of k-points.", "Vzz at other sites: Rh1 +3.90, Rh2 +8.87, Te −4.66.", "At another element's site that isn't called unsure, a coarser mesh of k-points may change the gradient by up to a quarter, or by 0.04 × 10²¹ V/m² where it is small.", "The remaining notes are on the crystal's structure and ground state.", "Spin–orbit coupling takes the ground state's density of states at the Fermi level from 0.19 to 0.25 per eV per atom."]}, "run_times": {"this_property": ["r²SCAN+rVV10 single point with electric field gradients, 2 runs (12 atoms, 800 eV cutoff): 33 s (432 k-points) and 63 s (768 k-points) on 16 vCPUs (Intel Xeon)."]}}